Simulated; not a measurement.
{"material": "amorphous Al₅₂La₄₈ oxynitride with 41% N", "family": "amorphous high-κ oxides", "design": {"base": "Al", "second": "La", "second_percent": 48, "third": null, "third_percent": 0, "fourth": null, "fourth_percent": 0, "nitrogen": 41}, "nominal_atomic_percent": {"Al": 23.16, "La": 21.38, "N": 22.74, "O": 32.72}, "method": "One cell of this glass, which learned potentials quenched from the melt and DFT then relaxed. One cell's values scatter about the glass's. Springs kept the hot anions from pairing. So fast a quench leaves more disorder than a real glass has, and the composition may really crystallise or unmix. VASP then calculated the cells in r²SCAN+rVV10 at one k-point, without spin. A cell counts as relaxed if no force is over 0.15 eV/Å. A learned potential proposes how the ions follow a strain or a field, and directions in which it slides are pinned. That can leave one cell's modulus a fifth too high. The moduli are Voigt's averages, an upper bound. Neighbours are counted within 1.32 times the cation's usual distance to its three nearest anions, and their means are over the cations. The mean bond length averages each kind of bond's median. The formation energy is from the elements' crystals and molecules, whose runs had their own cutoff and k-meshes, with no correction. The electrons' responses are plain r²SCAN's. The spectrum is of independent electrons on a finer mesh, with the empty bands raised by HSE06's shift. Tauc's line is fitted where α is 30,000 to 200,000 per cm, and no gap is given where it ends well below the cells' lowest transitions. The index is at 633 nm, from ε∞ in a finite field, with that spectrum's dispersion.", "check_against_measurements": {"summary": "Against measurements on dense films and bulk glasses of oxides and oxynitrides, this method's mean error, and its root-mean-square error in a change, were: density 1% low and 5% (45 cases); Young's modulus 18% low and 21% (29 cases); index 1% high and 3% (34 cases); dielectric constant κ 3% low and 37% (76 cases); Tauc gap 13% low and 23% (31 cases, and 1 with no value). Over amorphous materials of all sorts, they were 1% high and 2% for 50 bond lengths, and 1% high and 13% for 53 coordination numbers. No formation energy or thermal conductivity was compared.", "properties": {"density": {"bar": "met", "least_change_taken_as_resolved": "12%"}, "Young's modulus": {"bar": "missed, with an error in a change of 21% (23% among films), against a bar of 11% and 64% for predicting no change", "least_change_taken_as_resolved": "26%"}, "refractive index": {"bar": "missed, with an error in a change of 4.1% among films, against a bar of 3.5% and 19% for predicting no change", "least_change_taken_as_resolved": "7%"}, "dielectric constant κ": {"bar": "missed, with an error in a change of 37% (45% among films), against a bar of 15% and 90% for predicting no change", "least_change_taken_as_resolved": "57%"}, "Tauc gap": {"bar": "missed, with an error in a change of 23%, against a bar of 9% and 39% for predicting no change", "least_change_taken_as_resolved": "26%"}, "mean bond length": {"bar": "missed, with an error in a change of 2.7% among films, against a bar of 2% and 22% for predicting no change", "least_change_taken_as_resolved": "4%"}, "mean coordination number": {"bar": "missed, with an error in a change of 13% (15% among films), against a bar of 10% and 69% for predicting no change", "least_change_taken_as_resolved": "17%"}}}, "known_limit": "In the comparison with measurements, five of nine films with much La or Zr had a calculated κ of 1.6 to 1.8 times the measured one, though two of LaLuO₃ had a third too little. So a rise in κ that comes from adding either may not be real.", "atoms_in_the_cell": {"Al": 24, "La": 21, "N": 23, "O": 33}, "density_g_per_cm3": 5.136, "youngs_modulus_gpa": 119.818, "mean_coordination": 5.178, "mean_bond_length_angstrom": 2.247, "formation_energy_ev_per_atom": -2.586, "static_dielectric_constant": 20.439, "refractive_index": 2.167, "tauc_gap_ev": 3.788, "bulk_modulus_gpa": 106.375, "shear_modulus_gpa": 45.653, "electronic_dielectric_constant": 4.489, "hse06_gap_between_levels_at_gamma_ev": 3.665, "failures": [], "structure_from_the_learned_potential": {"cubic_cell_side_angstrom": 11.328, "positions_angstrom": {"Al": [[10.59, 3.716, 2.666], [6.227, 0.135, 1.229], [9.2, 5.76, 0.814], [6.619, 1.757, 4.556], [3.204, 9.956, 6.429], [10.161, 10.374, 10.248], [0.607, 6.251, 6.596], [9.224, 3.095, 8.072], [7.485, 8.362, 1.98], [1.2, 4.109, 4.533], [9.379, 3.278, 5.443], [8.809, 8.867, 5.403], [9.02, 6.015, 7.471], [0.19, 1.659, 9.185], [9.009, 7.268, 10.082], [4.152, 3.641, 4.329], [4.865, 2.436, 1.441], [5.035, 1.003, 7.164], [4.791, 10.014, 9.228], [6.15, 1.564, 9.477], [7.348, 9.065, 10.834], [10.928, 6.381, 3.523], [11.21, 5.053, 9.55], [1.687, 10.466, 10.846]], "La": [[6.3, 5.714, 10.79], [8.899, 2.241, 11.042], [3.346, 0.589, 3.582], [6.546, 8.026, 7.745], [0.034, 8.962, 7.759], [3.576, 6.687, 5.254], [7.302, 6.419, 4.371], [6.291, 4.058, 7.431], [3.353, 1.611, 10.273], [2.681, 4.838, 1.526], [7.361, 3.69, 2.339], [0.562, 1.185, 5.915], [8.94, 11.24, 2.663], [0.602, 7.901, 0.6], [5.838, 9.657, 4.441], [3.078, 7.174, 9.194], [2.851, 3.897, 7.791], [4.205, 8.971, 1.123], [0.685, 1.205, 1.599], [8.175, 0.179, 7.426], [0.843, 9.269, 4.228]], "N": [[5.254, 2.453, 3.412], [7.358, 10.007, 1.08], [0.459, 9.415, 10.023], [8.839, 9.148, 9.655], [5.545, 1.358, 11.263], [4.085, 0.146, 5.874], [4.704, 2.411, 8.474], [5.612, 8.647, 10.205], [1.848, 7.414, 7.214], [8.028, 7.33, 0.465], [5.739, 7.246, 5.654], [1.865, 10.071, 1.307], [9.64, 5.349, 2.622], [10.569, 3.264, 9.354], [10.927, 3.285, 4.469], [5.914, 11.284, 8.522], [10.432, 6.234, 10.777], [7.887, 6.322, 8.903], [7.718, 2.342, 8.891], [4.921, 10.839, 2.385], [8.077, 4.374, 0.302], [8.735, 4.373, 6.784], [8.212, 8.574, 3.695]], "O": [[1.465, 10.351, 6.553], [6.379, 1.815, 6.303], [3.346, 10.554, 10.161], [0.703, 3.577, 1.621], [7.387, 1.402, 1.789], [1.483, 4.81, 6.118], [3.111, 2.19, 1.311], [4.697, 5.615, 8.718], [0.729, 0.232, 3.793], [2.496, 2.896, 4.411], [1.196, 5.519, 3.427], [9.717, 1.947, 6.679], [1.121, 0.903, 10.564], [8.651, 7.314, 6.307], [1.675, 5.055, 9.493], [2.784, 6.989, 0.41], [9.785, 2.265, 2.044], [7.36, 0.197, 4.308], [11.159, 7.922, 2.712], [4.465, 4.254, 5.954], [11.097, 6.954, 5.206], [5.885, 7.747, 2.543], [7.94, 2.985, 4.467], [7.453, 9.639, 6.311], [4.067, 9.151, 7.806], [10.763, 6.055, 7.956], [3.96, 5.162, 3.466], [5.125, 4.123, 0.961], [10.059, 11.318, 0.436], [3.214, 9.05, 4.809], [1.506, 1.913, 8.034], [10.299, 0.337, 8.94], [10.198, 9.902, 5.723]]}}, "structure_relaxed_by_dft": {"cubic_cell_side_angstrom": 11.259, "positions_angstrom": {"Al": [[10.305, 3.669, 2.623], [6.241, 0.175, 1.344], [9.009, 5.706, 0.931], [6.753, 1.868, 4.094], [3.245, 9.876, 6.292], [10.121, 10.275, 10.13], [0.583, 6.015, 6.542], [9.167, 3.141, 8.085], [7.513, 8.253, 2.069], [1.073, 3.975, 4.474], [9.251, 3.279, 5.373], [8.751, 9.025, 5.477], [9.101, 6.031, 7.628], [0.144, 1.565, 9.162], [8.96, 7.201, 10.131], [3.993, 3.603, 4.235], [4.869, 2.526, 1.289], [4.929, 1.148, 6.982], [4.813, 9.914, 9.097], [6.09, 1.673, 9.334], [7.349, 8.998, 10.844], [11.031, 6.313, 3.476], [11.156, 4.924, 9.66], [1.677, 10.287, 10.839]], "La": [[6.167, 5.74, 10.566], [8.415, 2.36, 0.029], [3.333, 0.678, 3.496], [6.551, 7.855, 7.705], [11.22, 8.851, 7.606], [3.835, 6.548, 5.314], [8.256, 6.19, 4.748], [6.231, 4.139, 7.108], [3.37, 1.402, 10.064], [2.543, 4.78, 1.386], [6.348, 4.843, 2.624], [0.392, 0.982, 5.931], [9.026, 11.095, 2.689], [0.579, 7.673, 0.503], [5.912, 9.598, 4.301], [3.012, 7.206, 9.095], [2.726, 3.92, 7.853], [4.27, 8.88, 1.064], [0.654, 1.331, 1.506], [7.984, 0.324, 7.147], [1.254, 9.307, 3.764]], "N": [[5.163, 2.567, 3.231], [7.296, 9.921, 1.178], [0.501, 9.219, 9.937], [8.816, 9.03, 9.663], [5.726, 1.443, 11.218], [3.936, 0.226, 5.764], [4.626, 2.521, 8.377], [5.656, 8.581, 10.103], [1.943, 7.098, 7.044], [7.983, 7.301, 0.526], [6.155, 6.455, 5.76], [1.892, 9.909, 1.393], [9.615, 5.422, 2.662], [10.501, 3.185, 9.382], [10.733, 3.166, 4.347], [5.717, 0.082, 8.416], [10.277, 6.065, 10.834], [7.877, 6.225, 8.952], [7.633, 2.446, 8.804], [4.909, 10.768, 2.426], [7.673, 4.439, 0.685], [8.803, 4.494, 6.723], [8.289, 8.576, 3.762]], "O": [[1.476, 10.08, 6.329], [6.245, 1.923, 6.013], [3.344, 10.256, 10.115], [0.543, 3.672, 1.584], [7.298, 1.336, 2.194], [1.212, 4.428, 6.162], [3.104, 2.194, 1.087], [4.68, 5.737, 8.537], [0.591, 0.22, 3.684], [2.388, 2.876, 4.091], [1.32, 5.464, 3.499], [9.575, 2.018, 6.635], [1.148, 0.763, 10.486], [8.927, 7.586, 6.648], [1.687, 5.03, 9.773], [2.85, 6.998, 0.419], [9.767, 2.14, 1.931], [7.575, 0.308, 4.514], [11.245, 7.852, 2.696], [4.147, 4.145, 5.891], [10.816, 6.587, 5.206], [5.898, 7.576, 2.521], [7.765, 3.398, 4.331], [7.244, 9.55, 6.277], [4.117, 9.048, 7.647], [10.824, 5.994, 8.07], [4.048, 5.149, 3.359], [4.86, 4.256, 0.821], [10.019, 11.2, 0.383], [3.497, 8.9, 4.747], [1.488, 1.812, 8.02], [10.324, 0.191, 8.727], [9.992, 10.183, 5.901]]}}, "run_times": ["melt and quench on the learned potential PET-MAD-S 1.6 (with VASP's single points, to correct its pressure), 6 runs (99 to 101 atoms): 7,029 to 7,885 s each on 4 vCPUs (AMD EPYC).", "r²SCAN+rVV10 relaxation in VASP, 6 runs (99 to 101 atoms): 502 to 3,657 s each on 16 vCPUs (AMD EPYC).", "r²SCAN response to a field in VASP, 4 runs (101 atoms): 2,677 to 4,606 s each on 16 vCPUs (AMD EPYC).", "r²SCAN+rVV10 force constants in VASP, 4 runs (101 atoms): 706 to 1,269 s each on 16 vCPUs (AMD EPYC).", "r²SCAN+rVV10 elastic constants in VASP, 6 runs (99 to 101 atoms): 1,269 to 2,046 s each on 16 vCPUs (AMD EPYC, Intel Xeon).", "HSE06 levels in VASP, 4 runs (101 atoms): 412 to 685 s each on 16 vCPUs (AMD EPYC).", "r²SCAN optical spectrum in VASP, 4 runs (101 atoms): 1,125 to 1,228 s each on 16 vCPUs (AMD EPYC)."]}